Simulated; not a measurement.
{"formula": "Sr3In8Ga3", "space_group": "Immm", "property": "Bader charges", "method": {"name": "r²SCAN, with Bader's analysis of the density", "program": "our DFT code", "known_error": "In our tests on over 100 crystals, our DFT code's and VASP's mean charges of an element differed by 0.01 e in the median, and by about 0.3 e at most, in perchlorates, where our DFT code's match a calculation with all the electrons."}, "notes": ["Sites are numbered by element in the order of the structure's list, and are given only where an element's atoms differ by 0.05 e or more.", "A Bader charge is not an oxidation state: in a salt it's usually smaller, and in an alloy it also counts how the atoms share the space.", "Our own script averages the atoms' charges, and gives any maximum of the density on a bond between two like atoms of a non-metal or metalloid to those atoms.", "Electrons between the atoms, as in an electride, count as an atom's unless the density has a maximum there."], "structure": {"cell": {"a": 4.883, "b": 11.188, "c": 13.635}, "sites": [["Sr", "2a", 0, 0, 0], ["Sr", "4i", 0, 0, 0.3186], ["In", "8l", 0, 0.2797, 0.1365], ["In", "8l", 0, 0.3704, 0.3436], ["Ga", "2d", 0.5, 0, 0.5], ["Ga", "4h", 0, 0.195, 0.5]], "relaxed_in": "r²SCAN", "starting_structure": "a calculated one from the Alexandria database"}, "values": {"mean_charges_e": {"Sr": 1.35, "In": -0.37, "Ga": -0.36}, "charges_of_unlike_sites_e": {"In1": -0.27, "In2": -0.47}, "mean_basin_volumes_Å3": {"Sr": 20.9, "In": 29.6, "Ga": 24.3}}, "ground_state": {"method": "r²SCAN", "program": "our DFT code", "energy_above_hull_meV_per_atom": 67, "magnetic_order": "none"}, "run_times": {"this_property": ["Our DFT code, r²SCAN single point with Bader charges (14 atoms, 288 k-points): 14 s on 16 vCPUs (AMD EPYC)."]}}